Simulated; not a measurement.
{"material": "Y₂In on ZnO(10-10)", "family": "contacts to zinc oxide and gallium oxide", "design": {"semiconductor": "ZnO", "face": "(10-10)", "contact": "Y2In"}, "name": "Y₂In on ZnO(10-10)", "semiconductor": "ZnO", "semiconductor_face": "(10-10)", "contact": "Y2In", "contact_structure": "relaxed from COD 1539401", "contact_space_group": "P6_3/mmc", "spin": "none, so any magnetic order is left out", "terminating_element": null, "segregated_element": null, "method": "Periodic cells of alternating semiconductor and contact, each with two interfaces and its own orientation of the contact, which takes the strain. The learned potential PET-MAD chose each cell's endings and arrangement. Our DFT code then relaxed all but the semiconductor's middle in r²SCAN (PAW, 480 eV). A barrier joins r²SCAN's Fermi level to the bulk's HSE06 band edges through the electrostatic potential in that middle, with spin–orbit coupling in the valence edge. It and the interface energy are means of the cell's two interfaces. The interface energy is against the bulk semiconductor and the strained contact, whose strain energy is the learned potential's, at the chemical potentials given, which are in the middle of any range that is left free, and against the pure element for any added atoms. That with no reservoir has each cell at the potentials that favour it least, of those that the two crystals allow. A relaxation has settled once its forces are under 0.12 eV/Å and the next step promises under 0.03 eV, or once they are under 0.35 eV/Å and two steps have gained under 0.03 eV.", "check_against_measurements": {"summary": "This method failed its comparison with measurements on such contacts. Against published electron barriers of 28 contacts on ZnO and β-Ga₂O₃, it was 0.57 eV off (root mean square), and 0.28 eV too low on average. The difference between two contacts was 0.75 eV off, which is worse than the 0.25 eV of predicting none, as it makes barriers vary with the metal far more than measured ones do. Compounds and interface energies are unchecked. That comparison came before the search was made to favour stoichiometric faces, and a rerun of most of its cases was still worse than predicting none. The calculated gaps of ZnO and β-Ga₂O₃ are only 2.50 and 4.19 eV, against a measured 3.35 (as quoted in Allen's thesis, University of Canterbury, 2008) and 4.88 (as quoted by Mock et al., Physical Review B 96, 245205, 2017), so hole barriers are probably too low. So these values are this method's, and aren't known to be a real contact's.", "properties": {}}, "notes": ["every interface is clean and at 0 K; the search lets the outer 3 to 4 Å of each crystal mix, which for a reactive metal can take up most or all of the contact, as that may be only 11 Å thick", "the search is short and can miss the lowest arrangement, and the barriers have no image lowering or band bending", "the k-mesh is shifted to leave out the zone's centre, so states at a band's very edge aren't sampled; a negative barrier means that the Fermi level lies in the band, and its size is rough", "VASP supplied the band edges' small steps from the k-mesh to the true extrema, and the spin–orbit shift", "in choosing the cells, any more or less O than a stoichiometric face has was priced at whichever end of the semiconductor's range of chemical potentials favours it least"], "caution": "Some of these results are doubtful; see the notes after them.", "electron_barrier_eV": -0.06, "hole_barrier_eV": 2.56, "hse06_band_gap_eV": 2.5, "interface_energy_J_per_m2": -6.45, "interface_energy_with_no_reservoir_J_per_m2": -3.95, "values_are": "means over the cells", "cells_without_a_result": 0, "barrier_standard_error_eV": 0.35, "barrier_standard_error_is": "from the difference between a cell's two interfaces", "chemical_potentials_against_the_elements_eV": {"Zn": -1.64, "O": -1.64, "Y": -0.38, "In": -0.76}, "cells": [{"contact_face": "(10-10)", "contact_strains_percent": [-3.1, -4.4], "area_angstrom2": 33.8, "formula": "In6O36Y14Zn30", "electron_barrier_eV": -0.06, "hole_barrier_eV": 2.56, "interface_energy_J_per_m2": -6.45, "rough_electron_barriers_at_the_semiconductors_upper_and_lower_faces_from_the_field_in_its_middle_eV": [0.29, -0.42], "k_mesh": [6, 4, 1], "largest_force_eV_per_angstrom": 0.092, "relaxation_settled": true, "thickest_mixed_layer_angstrom": 5.4, "contact_atoms": 20, "contact_atoms_over_3.6_angstrom_from_the_semiconductors": 7, "structure_from_the_learned_potential": {"lattice_angstrom": [[0.0, 5.226, 0.0], [-6.478, 0.0, 0.0], [1.701, 2.362, 39.376]], "species": ["In", "O", "Y", "In", "O", "O", "Y", "Y", "O", "O", "Y", "O", "Zn", "Zn", "Zn", "Zn", "Zn", "O", "O", "O", "O", "Zn", "Zn", "Zn", "O", "Zn", "O", "Zn", "O", "Zn", "O", "Zn", "O", "Zn", "O", "Zn", "O", "Zn", "O", "Zn", "O", "Zn", "O", "Zn", "O", "Zn", "O", "Zn", "O", "Zn", "O", "Zn", "O", "Zn", "O", "Zn", "Zn", "O", "O", "Zn", "Zn", "O", "O", "Zn", "Zn", "O", "O", "Y", "O", "O", "Y", "O", "O", "Y", "Zn", "Y", "In", "In", "Y", "Y", "In", "Y", "Y", "In", "Y", "Y"], "cartesian_positions_angstrom": [[-5.261, 0.759, -16.181], [-1.717, 3.021, -15.81], [-1.611, 1.178, -14.517], [-5.359, 3.553, -14.418], [-0.393, 2.456, -13.259], [-3.263, 1.782, -13.253], [-5.154, 0.855, -12.51], [-2.281, 3.476, -12.343], [-0.899, 0.01, -12.364], [-3.61, 5.031, -11.24], [-1.693, 0.582, -10.378], [-1.758, 2.755, -10.314], [-4.876, 0.448, -9.571], [-6.085, 2.969, -9.455], [-3.505, 2.476, -9.071], [-3.269, 0.131, -7.597], [-6.418, 5.208, -7.536], [-0.009, 3.205, -7.502], [-3.248, 3.36, -7.388], [-1.583, 0.622, -6.62], [-4.877, 0.653, -6.492], [-1.614, 2.62, -6.543], [-4.887, 2.629, -6.485], [-4.858, 0.007, -4.634], [-4.861, 3.259, -4.651], [-1.618, 0.014, -4.689], [-1.617, 3.252, -4.69], [0.0, 2.62, -3.74], [0.0, 0.64, -3.74], [-3.239, 2.62, -3.74], [-3.239, 0.64, -3.74], [-3.239, 0.008, -1.87], [-3.239, 3.253, -1.87], [0.0, 0.008, -1.87], [0.0, 3.253, -1.87], [-4.858, 2.62, -0.935], [-4.858, 0.64, -0.935], [-1.619, 2.62, -0.935], [-1.619, 0.64, -0.935], [-1.619, 0.008, 0.935], [-1.619, 3.253, 0.935], [-4.858, 0.008, 0.935], [-4.858, 3.253, 0.935], [-3.239, 2.62, 1.87], [-3.239, 0.64, 1.87], [0.0, 2.62, 1.87], [0.0, 0.64, 1.87], [0.0, 0.008, 3.74], [0.0, 3.253, 3.74], [-3.239, 0.008, 3.74], [-3.239, 3.253, 3.74], [-1.618, 2.613, 4.657], [-1.619, 0.63, 4.685], [-4.859, 2.619, 4.643], [-4.859, 0.639, 4.679], [-4.871, 5.24, 6.541], [-1.617, 5.22, 6.551], [-4.858, 3.259, 6.512], [-1.61, 3.238, 6.536], [-3.246, 2.607, 7.413], [-6.46, 2.61, 7.432], [-3.218, 0.63, 7.486], [-6.508, 0.632, 7.52], [-3.68, 5.182, 9.294], [-6.046, 5.197, 9.349], [-3.293, 3.224, 9.283], [-6.369, 3.226, 9.312], [-1.592, 2.562, 10.507], [-3.026, 0.908, 10.949], [-0.244, 0.895, 11.031], [-4.81, 2.434, 10.757], [-3.092, 3.428, 12.068], [-0.15, 3.452, 12.188], [-1.722, 5.168, 12.411], [-2.922, 2.738, 13.905], [-6.013, 3.048, 14.132], [-3.986, 0.424, 15.307], [-0.557, 5.655, 15.741], [0.963, 3.056, 17.505], [-2.294, 3.059, 16.611], [-3.902, 5.681, 18.406], [-0.801, 5.662, 18.99], [-3.212, 3.078, 20.115], [-0.105, 3.048, 20.672], [1.358, 5.67, 21.886], [-1.79, 5.729, 22.477]]}, "structure_relaxed_in_r2scan": {"lattice_angstrom": [[0.0, 5.226, 0.0], [-6.478, 0.0, 0.0], [1.625, 2.433, 39.415]], "species": ["In", "O", "Y", "In", "O", "O", "Y", "Y", "O", "O", "Y", "O", "Zn", "Zn", "Zn", "Zn", "Zn", "O", "O", "O", "O", "Zn", "Zn", "Zn", "O", "Zn", "O", "Zn", "O", "Zn", "O", "Zn", "O", "Zn", "O", "Zn", "O", "Zn", "O", "Zn", "O", "Zn", "O", "Zn", "O", "Zn", "O", "Zn", "O", "Zn", "O", "Zn", "O", "Zn", "O", "Zn", "Zn", "O", "O", "Zn", "Zn", "O", "O", "Zn", "Zn", "O", "O", "Y", "O", "O", "Y", "O", "O", "Y", "Zn", "Y", "In", "In", "Y", "Y", "In", "Y", "Y", "In", "Y", "Y"], "cartesian_positions_angstrom": [[-5.292, 0.698, -16.191], [-1.741, 2.894, -15.854], [-1.576, 1.177, -14.491], [-5.327, 3.598, -14.475], [-0.368, 2.484, -13.258], [-3.175, 1.72, -13.13], [-5.141, 0.892, -12.568], [-2.277, 3.493, -12.335], [-0.863, 0.006, -12.33], [-3.656, 5.034, -11.21], [-1.73, 0.629, -10.434], [-1.75, 2.799, -10.276], [-4.844, 0.393, -9.581], [-6.105, 2.933, -9.436], [-3.556, 2.549, -9.094], [-3.282, 0.146, -7.587], [-6.417, 5.222, -7.544], [-0.01, 3.224, -7.495], [-3.257, 3.373, -7.376], [-1.588, 0.633, -6.628], [-4.884, 0.666, -6.483], [-1.623, 2.631, -6.554], [-4.888, 2.642, -6.482], [-4.858, 0.009, -4.642], [-4.862, 3.264, -4.641], [-1.618, 0.018, -4.706], [-1.617, 3.256, -4.687], [0.0, 2.62, -3.74], [0.0, 0.64, -3.74], [-3.239, 2.62, -3.74], [-3.239, 0.64, -3.74], [-3.239, 0.008, -1.87], [-3.239, 3.253, -1.87], [0.0, 0.008, -1.87], [0.0, 3.253, -1.87], [-4.858, 2.62, -0.935], [-4.858, 0.64, -0.935], [-1.619, 2.62, -0.935], [-1.619, 0.64, -0.935], [-1.619, 0.008, 0.935], [-1.619, 3.253, 0.935], [-4.858, 0.008, 0.935], [-4.858, 3.253, 0.935], [-3.239, 2.62, 1.87], [-3.239, 0.64, 1.87], [0.0, 2.62, 1.87], [0.0, 0.64, 1.87], [0.0, 0.008, 3.74], [0.0, 3.253, 3.74], [-3.239, 0.008, 3.74], [-3.239, 3.253, 3.74], [-1.618, 2.612, 4.667], [-1.619, 0.634, 4.664], [-4.859, 2.617, 4.657], [-4.86, 0.637, 4.681], [-4.873, 5.251, 6.563], [-1.619, 5.215, 6.541], [-4.862, 3.266, 6.51], [-1.614, 3.239, 6.532], [-3.253, 2.614, 7.427], [-6.461, 2.618, 7.447], [-3.21, 0.64, 7.474], [-6.522, 0.641, 7.502], [-3.675, 5.199, 9.298], [-6.068, 5.216, 9.353], [-3.292, 3.255, 9.283], [-6.395, 3.257, 9.308], [-1.606, 2.59, 10.541], [-3.026, 0.922, 10.967], [-0.258, 0.914, 11.04], [-4.824, 2.431, 10.747], [-3.135, 3.44, 12.102], [-0.152, 3.479, 12.19], [-1.73, 5.184, 12.452], [-2.782, 2.718, 13.896], [-5.954, 3.081, 14.106], [-3.988, 0.405, 15.399], [-0.516, 5.664, 15.739], [1.055, 3.054, 17.465], [-2.255, 3.05, 16.603], [-3.863, 5.673, 18.466], [-0.754, 5.666, 18.941], [-3.251, 3.064, 20.162], [-0.144, 3.052, 20.604], [1.301, 5.709, 21.938], [-1.865, 5.673, 22.431]]}}], "notes_on_the_results": {"notes": ["in cell 1 one or more of the contact's atoms have at least four O neighbours, as in their oxide, which the mixed layer's thickness can miss; the barrier is that of this reacted interface", "in cell 1 the two interfaces together hold much more O than the semiconductor's formula gives, as the search could add and remove atoms; a real contact with less O to draw on could have another barrier", "at electron barriers under 0.37 eV the Fermi level is inside r²SCAN's own conduction band, whose electrons may hold the barrier up", "in its cell the two crystals have mixed, so the interface isn't abrupt: the barrier there is that of the mixed layer found, and not of the contact's own crystal and face, and the interface energy includes the heat of that reaction, as far as this thin cell and short search let it go", "the search could add or remove atoms at the chemical potentials given, as if from a reservoir, and the interface energy includes what that gained; had the two crystals been their only source, with pure elements left over, the same cells would give −3.95 J/m², or less if those elements reacted in turn"]}, "run_times": ["structure search with the learned potential PET-MAD, 2 runs (86 to 135 atoms): 275 to 503 s each on 16 vCPUs (AMD EPYC).", "r²SCAN relaxation in our DFT code (86 atoms): 118 s on 16 vCPUs (Intel Xeon).", "r²SCAN single point in our DFT code (86 atoms): 113 s on 16 vCPUs (AMD EPYC)."]}